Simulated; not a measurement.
{"formula": "ThNiCd", "space_group": "Cmcm", "property": "electric field gradients and quadrupole couplings", "method": {"name": "r²SCAN", "program": "our DFT code", "known_error": "In our tests on 74 crystals, 83 quadrupole couplings of various elements lay typically 10% from the measured ones, and within 25% four times in five, though small ones can be far off."}, "notes": ["The gradients are for atoms at rest. Vzz is the tensor's principal value of largest size. A coupling is the size of eQVzz/h, for the isotope's tabulated quadrupole moment Q (Stone, IAEA, INDC(NDS)-0833, 2021).", "Spin–orbit coupling is left out, which can move the gradients at and beside Th. In our tests it moved some heavy elements' by next to nothing, and Bi's in Bi₂Se₃ by over half.", "The gradient at Ni is less sure than the known error says. In our repeats of gradients over 0.3 × 10²¹ V/m² that passed our other checks, our DFT code's and VASP's sizes differed by over a quarter at 17 of 48 sites of Ni and 12 of 44 of Ir, against 4% of all others.", "We haven't compared a gradient at Th with measurement, so the known error doesn't cover it."], "caution": "Some of these results are doubtful; see the notes after them.", "structure": {"cell": {"a": 3.65, "b": 17.054, "c": 4.196}, "sites": [["Th", "4c", 0, 0.0893, 0.25], ["Ni", "4c", 0, 0.4525, 0.25], ["Cd", "4c", 0, 0.2909, 0.25]], "relaxed_in": "r²SCAN", "starting_structure": "a calculated one from the Open Quantum Materials Database"}, "values": {"sites": {"Th": {"Vzz_1e21_V_per_m2": -12.3, "asymmetry": 0.97, "isotope": "229Th", "quadrupole_coupling_size_MHz": 923, "highest_NQR_line_MHz": 246}, "Ni": {"Vzz_1e21_V_per_m2": 6.89, "asymmetry": 0.35, "Vzz_axis": "along a", "isotope": "61Ni", "quadrupole_coupling_size_MHz": 27.0, "highest_NQR_line_MHz": 13.8}, "Cd": {"Vzz_1e21_V_per_m2": -9.41, "asymmetry": 0.43}}}, "ground_state": {"method": "r²SCAN", "program": "our DFT code", "energy_above_hull_meV_per_atom": 0, "magnetic_order": "none"}, "notes_on_the_results": {"notes": ["By Löwdin's projections, Ni's d orbitals hold 8.81 electrons, and dxy + dx²−y² − (dxz + dyz)/2 − dz² is +0.02, with z along the axis of Vzz. These counts move charge from anions to cations, so they compare only between sites with like neighbours, and to about 0.03 electron. A positive imbalance makes Vzz more positive, but uneven p orbitals, which aren't counted, often outweigh it.", "At Th and Cd, a coarser mesh of k-points may change the gradient by up to a quarter, or by 0.04 × 10²¹ V/m² where it is small.", "Where the asymmetry is near 1, Vzz's sign and axis say little."]}, "run_times": {"this_property": ["Our DFT code, r²SCAN single point with electric field gradients (6 atoms, 3,072 k-points): 36 s on 16 vCPUs (Intel Xeon).", "Our DFT code, r²SCAN single point with electric field gradients (6 atoms, 1,440 k-points): 59 s on 4 vCPUs (Intel Xeon).", "Our DFT code, r²SCAN single point (6 atoms, 720 k-points): 32 s on 4 vCPUs (Intel Xeon).", "Together these used 16 vCPU-minutes."]}}